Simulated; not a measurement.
{"formula": "GdC2", "space_group": "I4/mmm", "property": "relaxed structure and ground state", "method": {"name": "rVV10", "program": "VASP 6.6.1", "in_general": "The crystal is relaxed with density functional theory in VASP, a plane-wave PAW code, using rVV10, a nonlocal van der Waals functional, with spin. DFT starts from a learned potential's guess (PET-MAD or PET-OMat) where that lies near the starting structure, and from the starting structure too where the guess goes far. A few collinear magnetic orders are tried wherever a moment survives, and the relaxation keeps the starting symmetry unless such an order lowers it. All this is at 0 K, for perfectly ordered crystals, without zero-point energy, spin–orbit coupling or a Hubbard U. VASP gives the energies, forces and stresses, and our own optimiser moves the atoms and the cell, with the stress corrected for the finite cutoff."}, "values": {"volume_Å3_per_atom": 14.84, "density_g_per_cm3": 6.76, "formation_energy_eV_per_atom": -0.266, "band_gap_eV": 0.0, "magnetic_order": "antiferromagnetic", "net_spin_moment_μB_per_formula_unit": 0.0, "largest_atomic_spin_moment_μB": 6.81}, "structure": {"cell": {"a": 3.759, "c": 6.303}, "sites": [["Gd", "2a", 0, 0, 0], ["C", "4e", 0, 0, 0.3973]], "relaxed_in": "rVV10", "starting_structure": "a calculated one from the Materials Project", "before_relaxation": {"space_group": "I4/mmm", "cell": {"a": 3.723, "c": 6.265}, "sites": [["Gd", "2a", 0, 0, 0], ["C", "4e", 0, 0, 0.3968]]}}, "notes_on_the_results": {"notes": ["Relaxed GdC₂: space group I4/mmm, 3 atoms in the primitive cell, 14.84 Å³ per atom, 6.76 g/cm³", "Neighbours: Gd has 10 C (2 at 2.50 and 8 at 2.74 Å) and 4 Gd at 3.76 Å. C has 1 C at 1.30 Å and 5 Gd (1 at 2.50 and 4 at 2.74 Å).", "Formation energy: −0.266 eV per atom, from hcp Gd (space group P6_3/mmc, antiferromagnetic in rVV10, unlike the real metal) and graphite (space group P6_3/mmc).", "Magnetism: antiferromagnetic, with no net moment. Spins are parallel out to 3.76 Å, and opposed in all of the Gd–Gd pairs at 4.12 Å and in none at 5.32 Å. The spins form alternating (001) layers, 3.2 Å apart. The moments within atomic spheres, whose radii are about 0.4 of each atom's shortest bond and so grow with it, are Gd ±6.81 μB.", "This is the lowest state found from eight collinear starts. On the structure relaxed from parallel spins, rougher runs with fewer k-points give the states these energies in meV per Gd, by the share of Gd–Gd pairs that are opposed: this order (none at 3.76 Å, all at 4.12 Å and none at 6.30 Å), −16.9; half at 3.76 Å, half at 4.12 Å and all at 6.30 Å, −8.8; half at 3.76 Å, half at 4.12 Å and none at 6.30 Å, −5.9; half at 3.76 Å, 1/4 at 4.12 Å and none at 6.30 Å, −3.0; all at 3.76 Å, half at 4.12 Å and none at 6.30 Å, −1.7; parallel, 0. With each relaxed and with the full k-points, this state lies 15.1 meV per Gd below parallel spins. The list leaves out further states, from −2.4 up.", "Band gap (rVV10): none, so it is a metal. The density of states at the Fermi level, averaged over about 0.1 eV, is 0.37 per eV per atom."]}, "run_times": {"this_calculation": ["VASP, rVV10 single point, 11 runs (spin-polarised): from 23 s (3 atoms, 5×5×5 k-mesh, light settings) to 3.0 min (12 atoms, 144 k-points, light settings) on 16 vCPUs, summing to 18 min.", "The learned potential PET-OMat, finite-difference Hessian to precondition DFT's relaxation, 4 runs: from 9 s (6 atoms) to 11 s (3 atoms) on 4 vCPUs (Intel Xeon), summing to 40 s.", "VASP, rVV10 relaxation, 4 runs (spin-polarised, 3 steps): from 81 s (3 atoms, 432 k-points) to 5.6 min (6 atoms, 1,176 k-points) on 16 vCPUs, summing to 15 min.", "VASP, rVV10 single point with band energies (6 atoms, 1,176 k-points, bands at 144 k-points, spin-polarised): 2.6 min on 16 vCPUs (Intel Xeon).", "Together these used 9.5 vCPU-hours."]}}